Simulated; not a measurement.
{"formula": "K2PbCdO4", "space_group": "P2/m", "property": "refractive index and optical absorption", "method": {"name": "r²SCAN by independent particles, moved to HSE06's gap, without excitons, local fields, phonons or spin–orbit coupling", "program": "dft", "known_error": "In our tests on 54 crystals with direct gaps over 1.2 eV, it missed the refractive index measured below the gap by 3% on average, while Abbe numbers were about a quarter too high, and absorption near the edge was often only half the measured."}, "notes": ["If p, d or f levels of Pb form a band edge, spin–orbit coupling mixes them, which can brighten a weak or forbidden transition, though not one that parity forbids, and can shrink the spread between polarisations.", "The onsets share the error of HSE06's gap. In our tests on 31 oxides and halides of Zn, Cd, Ga, In, Ge, Sn or Sb, HSE06's gap was nearly always narrower than the measured one, by 0.55 eV on average.", "The remaining notes are on the crystal's structure and ground state.", "The gap of an oxide of Zn, Cd, In or tetravalent Sn in r²SCAN is often half the real one."], "structure": {"cell": {"a": 5.892, "b": 3.426, "c": 6.406, "beta": 107.63}, "sites": [["K", "1a", 0, 0, 0], ["K", "1e", 0.5, 0.5, 0], ["Pb", "1f", 0, 0.5, 0.5], ["Cd", "1g", 0.5, 0, 0.5], ["O", "2m", 0.2204, 0, 0.6964], ["O", "2n", 0.247, 0.5, 0.3116]], "relaxed_in": "r²SCAN", "starting_structure": "a calculated one from the Alexandria database"}, "values": {"refractive_index_at_long_wavelengths": 2.0, "electronic_permittivity": 4.0, "refractive_index_at_589_nm": 2.09, "refractive_index_at_589_nm_by_polarisation": {"at 32° from c": 1.99, "along b": 2.11, "at 14° from a": 2.16}, "birefringence_at_long_wavelengths": 0.144, "birefringence_at_589_nm": 0.165, "abbe_number": null, "onset_of_direct_absorption_at_1_per_μm_eV": 3.01, "onset_above_band_gap_eV": 0.87, "onset_of_direct_absorption_at_10_per_μm_eV": 3.49, "direct_absorption_at_589_nm_per_μm": 0, "efficiency_of_an_ideal_solar_cell_0.5_μm_thick_by_direct_absorption_percent": 6.2}, "ground_state": {"method": "r²SCAN", "program": "dft", "energy_above_hull_meV_per_atom": 0, "magnetic_order": "none"}, "notes_on_the_results": {"notes": ["Every transition is moved up by 0.94 eV, which makes the least direct gap 2.28 eV, as in HSE06. The band gap in HSE06 is 2.14 eV, and without phonons nothing is absorbed between the two.", "The transition across r²SCAN's least direct gap, at Γ, is forbidden or nearly so: its Kane energy 2|p|²/m is under 0.01 eV. The first transition at that point whose mean Kane energy is 1 eV or more lies 0.79 eV higher.", "Direct absorption that is under 1 per μm, but can still matter in a thick piece, begins at the least direct gap of 2.28 eV.", "Some polarisation reaches 1 per μm at 2.77 eV, and at 3.05 eV all of them do, a spread of 0.29 eV. The first polarisation lies along b and the last at 23° from c, 90° apart.", "Up to 9 eV, the mean ε₂, smoothed by 0.1 eV, has peaks of 2.3 at 4.3 eV, 5.2 at 6.7 eV and 4.1 at 7.6 eV.", "The mean index rises by 0.0879 from 656 to 486 nm, for an Abbe number of 12.4, which doesn't count, since the crystal absorbs at or near those wavelengths.", "Sunlight (AM1.5G) offers 11.7 mA/cm² above the band gap of 2.14 eV, of which a film 500 nm thick on a mirror, with no reflection at its front, absorbs 3.7 by direct transitions. With only the radiative loss of a perfect absorber with that gap, a film's efficiency would be 6.2%."]}, "run_times": {"this_property": ["HSE06 single point with band energies (8 atoms, 128 k-points, bands at 1 k-point): 18 s on 16 vCPUs (Intel Xeon).", "r²SCAN single point with independent-particle optics (8 atoms, 140 k-points, 70-point k-mesh for the optics, 65 bands, k·p interpolation between the k-points): 41 s on 4 vCPUs (Intel Xeon).", "r²SCAN single point with independent-particle optics (8 atoms, 140 k-points, 1 k-point for the optics, 12 empty bands): 15 s on 4 vCPUs (Intel Xeon).", "Together these used 8.5 vCPU-minutes."]}}